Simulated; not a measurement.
{"formula": "C14H13F2N3O2S", "space_group": "P-1", "property": "effective masses", "method": {"name": "r²SCAN+rVV10 without spin–orbit coupling or phonons, as the bare bands' conductivity masses, averaged over each edge's carriers at 300 K", "program": "The DFT code and BoltzTraP2 26.3.1"}, "notes": ["A carrier's mass is the harmonic mean over directions.", "The distance to the next band is the least at one k-point, among the states within 0.1 eV of the edge.", "A density-of-states mass gives the effective density of states at 300 K, and can lie under the conductivity mass where a band isn't parabolic.", "Values are capped at 50 mₑ. A heavier mass is only rough, and the interpolation's noise can make it far too light.", "Coordinates of k are in the reciprocal axes of the conventional cell.", "The remaining notes are on the crystal's structure and ground state.", "In a crystal of molecules, the gap in r²SCAN+rVV10 was typically 35 to 45% narrower than by G₀W₀ in our tests."], "structure": {"cell": {"a": 7.52, "b": 8.979, "c": 10.077, "alpha": 95.86, "beta": 99.6, "gamma": 95.44}, "sites": [["C", "2i", 0.0176, 0.1845, 0.4431], ["C", "2i", 0.032, 0.6114, 0.3413], ["C", "2i", 0.1273, 0.4034, 0.607], ["C", "2i", 0.1417, 0.8337, 0.5046], ["C", "2i", 0.1511, 0.3024, 0.4988], ["C", "2i", 0.1649, 0.73, 0.3981], ["C", "2i", 0.1779, 0.7894, 0.9421], ["C", "2i", 0.2237, 0.7284, 0.0599], ["C", "2i", 0.2588, 0.2252, 0.8887], ["C", "2i", 0.2884, 0.0287, 0.0361], ["C", "2i", 0.3058, 0.8258, 0.1775], ["C", "2i", 0.3344, 0.9816, 0.1692], ["C", "2i", 0.364, 0.2905, 0.1347], ["C", "2i", 0.4783, 0.2349, 0.2534], ["H", "2i", 0.0366, 0.1072, 0.3581], ["H", "2i", 0.0544, 0.5321, 0.2592], ["H", "2i", 0.1121, 0.2321, 0.8763], ["H", "2i", 0.2321, 0.495, 0.6496], ["H", "2i", 0.2459, 0.9263, 0.5458], ["H", "2i", 0.2364, 0.3223, 0.1623], ["H", "2i", 0.2749, 0.316, 0.4579], ["H", "2i", 0.283, 0.147, 0.8053], ["H", "2i", 0.3278, 0.3363, 0.8838], ["H", "2i", 0.3833, 0.7723, 0.765], ["H", "2i", 0.4357, 0.3911, 0.1077], ["H", "2i", 0.4409, 0.0542, 0.367], ["H", "2i", 0.4856, 0.3142, 0.3442], ["O", "2i", 0.418, 0.5994, 0.2995], ["O", "2i", 0.4955, 0.8573, 0.4218], ["N", "2i", 0.2084, 0.9331, 0.929], ["N", "2i", 0.3293, 0.1759, 0.0177], ["N", "2i", 0.3959, 0.0892, 0.2764], ["S", "2i", 0.3658, 0.7476, 0.3305], ["F", "2i", 0.0947, 0.698, 0.8297], ["F", "2i", 0.1854, 0.5795, 0.0618]], "relaxed_in": "r²SCAN+rVV10", "starting_structure": "a measured one from the Crystallography Open Database"}, "values": {"electron_mass_mₑ": 3.2, "electron_masses_by_direction_mₑ": {"at 11° from [11−1]": 1.4, "at 23° from b": 5.8, "at 17° from [101]": 18}, "electron_density_of_states_mass_mₑ": 4.3, "effective_density_of_conduction_states_at_300_K_per_cm3": 2.2e+20, "conduction_bottom_at": "zone-boundary point k = (0, 0.5, −0.5)", "distance_to_the_next_conduction_band_eV": 0.09, "hole_mass_mₑ": 49, "hole_masses_by_direction_mₑ": {"at 20° from a": 24, "at 11° from [101]": "over 50", "at 2° from the normal to the ac plane": "over 50"}, "hole_density_of_states_mass_mₑ": 15, "effective_density_of_valence_states_at_300_K_per_cm3": 1.4e+21, "valence_top_at": "zone-boundary point k = (0.5, −0.5, 0)", "distance_to_the_next_valence_band_eV": 0.0}, "ground_state": {"method": "r²SCAN+rVV10", "program": "dft", "energy_above_hull_meV_per_atom": 312, "magnetic_order": "none"}, "notes_on_the_results": {"notes": ["Holes, whose edge lies at the zone-boundary point k = (0.5, −0.5, 0): 24.5 mₑ at 20° from a, 56 at 11° from [101] and 350 at 2° from the normal to the ac plane, with a harmonic mean of 48.7. Their density-of-states mass, with all bands and valleys, is 14.7 mₑ. At the edge's own wavevector, the next band lies 0.07 eV lower. Among the states within 0.1 eV of the edge, that vertical distance falls to zero."], "on_the_method": {"known_error": "We have no test on crystals of molecules or on bands as narrow as its electrons' and holes', whose masses depend strongly on the functional, and whose real carriers often hop as small polarons."}}, "run_times": {"this_property": ["r²SCAN+rVV10 single point with band energies, 5 runs (70 atoms, 18 k-points): from 29 s (bands at 46 k-points) to 1.8 min (bands at 294 k-points) on 16 vCPUs (Intel Xeon), summing to 6.6 min.", "BoltzTraP2, band interpolation and Boltzmann transport (70 atoms, 4 bands, 568 irreducible k-points): 5 s on 4 vCPUs (Intel Xeon).", "Together these used 1.8 vCPU-hours."]}}